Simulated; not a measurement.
{"formula": "V2IrB2", "space_group": "Pnnm", "property": "dilute substitutional solute", "of": {"solute": "O", "on_the_site_of": "B"}, "method": {"name": "r²SCAN supercell, relaxed in a fixed cell and corrected for its strain", "program": "dft", "known_error": "In pure non-magnetic metals, plain r²SCAN missed 22 measured heats of solution by 0.13 eV on average and up to 0.5, 32 changes of volume by 0.6 Å³ and up to 3.8, with transition metals' the worst, and 18 bindings with a vacancy by 0.07 eV and up to 0.2, and all three heats at saturation were 0.3 to 0.7 eV too high; no compound was checked."}, "notes": ["One atom of O took the place of one of B in a supercell of 80 atoms that repeats every 9.4 Å, and the atoms were relaxed in the fixed cell. Each of two unlike sites was calculated.", "An element's sites are numbered in the order in which the structure lists them.", "The values leave out spin–orbit coupling."], "structure": {"cell": {"a": 7.134, "b": 9.226, "c": 3.074}, "sites": [["V", "4g", 0.0737, 0.1397, 0], ["V", "4g", 0.3153, 0.8677, 0], ["Ir", "4g", 0.1274, 0.6043, 0], ["B", "4g", 0.3755, 0.2678, 0], ["B", "4g", 0.3854, 0.4604, 0]], "relaxed_in": "r²SCAN", "starting_structure": "a calculated one from the Materials Project"}, "values": {"replaces": "B", "site": ["B", "4g", 0.3854, 0.4604, 0], "heat_of_solution_from_its_element_eV": -0.34, "chemical_potential_of_the_replaced_atom_for_that_heat_from_its_element_eV": -0.67, "heat_of_solution_at_saturation_eV": 3.46, "change_of_volume_Å3_per_solute_atom": 5.1}, "ground_state": {"method": "r²SCAN", "program": "dft", "energy_above_hull_meV_per_atom": 50, "magnetic_order": "none"}, "notes_on_the_results": {"notes": ["Its heat of solution on B2 is −0.34 eV, counted from O₂ molecules, so dissolving it gives off heat. By these energies the host lies above a mixture of other phases, and so can't grow in equilibrium. The conditions that those would set stand in for its growth, with a chemical potential, counted from the element at 0 K, of −0.67 eV for B. The heat would be −0.30 eV on B1. At saturation the heat on B2 is 3.46 eV, with chemical potentials, counted from the elements at 0 K, of −3.79 eV for O and −0.67 eV for B, in equilibrium with solid V₃B₄ from our own calculations, solid VB from the Materials Project and solid B₂O₃ from the Materials Project. That heat depends on how stable solid V₃B₄ really is, for which only a predicted structure was used. The higher the heat at saturation, the less dissolves there. The other elements' sites weren't calculated, and may be cheaper. The host lies 50 meV per atom above its competing phases of other formulas, and is taken as level with them for the chemical potentials, which is a convention: setting them by the host and some of those phases could move a heat by many times that much.", "With the O on B2, relaxing moves the nearest atoms: 2 B by 0.16 to 0.61 Å outwards. The O ends 0.97 Å off the site, and as nearest neighbours has 1 B at 1.41 Å. By the cell's stress and the host's bulk modulus, each atom of O would swell the crystal by 5.1 Å³, or 50% of a mean atom's volume. For the fixed cell's strain, 0.02 eV has been taken off its energy there. The solute is set against the supercell relaxed without it, which lies 0.04 eV under the undistorted crystal. This state has no moments, and no run started with one on the solute.", "On B1 the O would change the volume by +3.1 Å³, ends 0.75 Å off the site, and has 1 B at 1.40 Å.", "No site between the atoms was calculated. Each cell was relaxed again after the O had been pushed 0.3 Å off its place, so that no symmetry could hold it. That gained no more than 0.02 eV. A lower form may still have been missed. Zero-point motion and the entropy of vibrations are left out."]}, "run_times": {"this_property": ["Choice of a supercell: 3 s on 16 vCPUs (AMD EPYC).", "r²SCAN single point, 9 runs: from 18 s (20 atoms, 768 k-points) to 5.2 min (80 atoms, 192 k-points) on 16 vCPUs (Intel Xeon), summing to 22 min.", "r²SCAN relaxation in a fixed cell, 6 runs (80 atoms, 3×3×3 k-mesh): from 74 s to 2.5 min (both of those: 6 steps) on 16 vCPUs (Intel Xeon), summing to 12 min.", "Together these used 9.0 vCPU-hours.", "Its runs, timed or not, include those on the perfect crystal, but not any shared ones behind its elements' energies and its competing phases."]}}